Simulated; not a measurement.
{"formula": "BaZnAs2O7", "space_group": "P2_1/c", "property": "refractive index and optical absorption", "method": {"name": "r²SCAN by independent particles, moved to HSE06's gap, without excitons, local fields, phonons or spin–orbit coupling", "program": "dft", "known_error": "In our tests on 54 crystals with direct gaps over 1.2 eV, it missed the refractive index measured below the gap by 3% on average, while Abbe numbers were about a quarter too high, and absorption near the edge was often only half the measured."}, "notes": ["The remaining notes are on the crystal's structure and ground state.", "The gap in r²SCAN is typically 20 to 30% too narrow, by our tests."], "structure": {"cell": {"a": 5.644, "b": 8.556, "c": 14.504, "beta": 112.8}, "sites": [["Ba", "4e", 0.0019, 0.1529, 0.2855], ["Zn", "4e", 0.282, 0.1488, 0.6129], ["As", "4e", 0.3418, 0.6857, 0.0133], ["As", "4e", 0.4066, 0.5333, 0.6574], ["O", "4e", 0.0913, 0.6637, 0.9038], ["O", "4e", 0.1595, 0.5607, 0.6902], ["O", "4e", 0.307, 0.5913, 0.1093], ["O", "4e", 0.3239, 0.1211, 0.7639], ["O", "4e", 0.3276, 0.6133, 0.5375], ["O", "4e", 0.3642, 0.1515, 0.4854], ["O", "4e", 0.4821, 0.1536, 0.1486]], "relaxed_in": "r²SCAN", "starting_structure": "a measured one from the Crystallography Open Database"}, "values": {"refractive_index_at_long_wavelengths": 1.74, "electronic_permittivity": 3.02, "refractive_index_at_589_nm": 1.76, "refractive_index_at_589_nm_by_polarisation": {"nearly perpendicular to the ab plane": 1.75, "along b": 1.76, "at 8° from a": 1.77}, "birefringence_at_long_wavelengths": 0.018, "birefringence_at_589_nm": 0.018, "abbe_number": 51, "onset_of_direct_absorption_at_1_per_μm_eV": 5.66, "onset_above_band_gap_eV": 0.52, "onset_of_direct_absorption_at_10_per_μm_eV": 6.27, "direct_absorption_at_589_nm_per_μm": 0, "efficiency_of_an_ideal_solar_cell_0.5_μm_thick_by_direct_absorption_percent": 0.0}, "ground_state": {"method": "r²SCAN", "program": "dft", "energy_above_hull_meV_per_atom": 0, "magnetic_order": "none"}, "notes_on_the_results": {"notes": ["Every transition is moved up by 1.32 eV, which makes the least direct gap 5.13 eV, as in HSE06. That is also its band gap.", "The transition across r²SCAN's least direct gap, at Γ, is forbidden or nearly so: its Kane energy 2|p|²/m is under 0.01 eV. The first transition at that point whose mean Kane energy is 1 eV or more lies 0.66 eV higher.", "Direct absorption that is under 1 per μm, but can still matter in a thick piece, begins at the least direct gap of 5.13 eV.", "Some polarisation reaches 1 per μm at 5.52 eV, and at 5.86 eV all of them do, a spread of 0.34 eV. The first polarisation lies along b and the last at 51° from a, 90° apart.", "The onsets share the error of HSE06's gap. In our tests on crystals other than halides to which it gave 4 to 6 eV, HSE06 missed 14 measured band gaps by 0.4 eV on average, nearly always too narrow, and 28 edges of absorption by as much, either way."]}, "run_times": {"this_property": ["HSE06 single point with band energies (44 atoms, 18 k-points, bands at 6 k-points): 60 s on 32 vCPUs (Intel Xeon).", "r²SCAN single point with independent-particle optics, 2 runs (44 atoms, 30 k-points): 29 s (1 k-point for the optics, 97 empty bands) and 19 min (156 empty bands) on 16 vCPUs (AMD EPYC).", "Together these used 5.7 vCPU-hours."]}}